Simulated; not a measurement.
{"formula": "Cu2ZnGeSe4", "space_group": "I-42m", "property": "relaxed structure and ground state", "method": {"name": "optB88-vdW", "program": "VASP 6.6.1", "in_general": "The crystal is relaxed with density functional theory in VASP, a plane-wave PAW code, using optB88-vdW, a nonlocal van der Waals functional, with spin. DFT starts from a learned potential's guess (PET-MAD or PET-OMat) where that lies near the starting structure, and from the starting structure too where the guess goes far. A few collinear magnetic orders are tried wherever a moment survives, and the relaxation keeps the starting symmetry unless such an order lowers it. All this is at 0 K, for perfectly ordered crystals, without zero-point energy, spin–orbit coupling or a Hubbard U. VASP gives the energies, forces and stresses, and our own optimiser moves the atoms and the cell, with the stress corrected for the finite cutoff."}, "structure": {"cell": {"a": 5.649, "c": 11.322}, "sites": [["Cu", "4d", 0, 0.5, 0.25], ["Zn", "2a", 0, 0, 0], ["Ge", "2b", 0, 0, 0.5], ["Se", "8i", 0.2464, 0.2464, 0.37]], "relaxed_in": "optB88-vdW", "starting_structure": "a calculated one from the Materials Project", "before_relaxation": {"space_group": "I-42m", "cell": {"a": 5.653, "c": 11.291}, "sites": [["Cu", "4d", 0, 0.5, 0.25], ["Zn", "2a", 0, 0, 0], ["Ge", "2b", 0, 0, 0.5], ["Se", "8i", 0.2456, 0.2456, 0.3699]]}}, "values": {"volume_Å3_per_atom": 22.58, "density_g_per_cm3": 5.34, "formation_energy_eV_per_atom": -0.355, "band_gap_eV": 0.0, "magnetic_order": "none"}, "notes_on_the_results": {"notes": ["Relaxed Cu₂ZnGeSe₄: space group I-42m, 8 atoms in the primitive cell, 22.58 Å³ per atom, 5.34 g/cm³", "Neighbours: Cu has 4 Se at 2.42 Å [CuSe₄ tetrahedron]. Zn has 4 Se at 2.50 Å [ZnSe₄ tetrahedron]. Ge has 4 Se at 2.46 Å [GeSe₄ tetrahedron]. Se has 2 Cu at 2.42 Å, 1 Ge at 2.46 Å and 1 Zn at 2.50 Å. The shortest Cu–Cu distance is 3.99 Å, Zn–Ge 3.99 Å, Cu–Zn 4.00 Å and Cu–Ge 4.00 Å.", "Formation energy: −0.355 eV per atom, from fcc Cu (space group Fm-3m), hcp Zn (space group P6_3/mmc), Ge (space group Fd-3m) and trigonal Se (space group P3_121).", "Magnetism: no moments. No lower state came from starting with parallel spins.", "Band gap (optB88-vdW): none, as the valence and conduction bands overlap, by at least 0.05 eV. The density of states at the Fermi level, averaged over about 0.1 eV, is 0.03 per eV per atom."]}, "run_times": {"this_calculation": ["VASP, optB88-vdW single point, 4 runs (8 atoms): from 24 s (147 k-points, light settings) to 74 s (32 k-points, spin-polarised, light settings) on 16 vCPUs (AMD EPYC), summing to 3.2 min.", "The learned potential PET-OMat, finite-difference Hessian to precondition DFT's relaxation (8 atoms): 10 s on 4 vCPUs (Intel Xeon).", "VASP, optB88-vdW relaxation (8 atoms, 147 k-points, 3 steps): 1.7 min on 16 vCPUs (AMD EPYC).", "VASP, optB88-vdW single point with band energies (8 atoms, 245 k-points, bands at 283 k-points): 2.4 min on 16 vCPUs (AMD EPYC).", "Together these used 1.9 vCPU-hours."]}}